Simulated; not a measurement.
{"formula": "YMg2SnN", "space_group": "P4/mmm", "property": "optical response and colour of a metal", "method": {"name": "r²SCAN", "program": "dft", "known_error": "In our tests on 21 metals, its reflectance near 633 nm missed the measured one by 4 percentage points in the median, but by 19 to 28 in copper, TiN and AuAl₂, and in an earlier test by 38 in VN."}, "notes": ["The spectrum is that of independent particles, without local fields or spin–orbit coupling. The free electrons' damping isn't calculated, but taken as 0.1 eV. The transitions between bands are smeared by 0.1 eV, and their lifetimes, which would smooth peaks and dips, are left out.", "A reflectance is a flat surface's at normal incidence, and the colour is that of its mirror reflection in daylight. They and ε are means over polarisations. The film is free-standing and has that mean ε, and the sunlight is AM1.5G. The sphere is far smaller than the wavelength, and a value for a range is a mean over photon energy."], "caution": "Some of these results are doubtful; see the notes after them.", "values": {"unscreened_plasma_energy_of_free_electrons_eV": null, "polarisation_of_plasmon_and_onset": "none, as they are those of the mean ε", "lowest_plasmon_eV": null, "interband_onset_eV": null, "reflectance_percent": {"450 nm": 48, "550 nm": 45, "633 nm": 43, "650 nm": 43}, "permittivity_at_633_nm": {"ε1": 14, "ε2": 14}, "interband_ε2": {"0.5 eV": 18, "0.75 eV": 12, "1 eV": 11, "1.25 eV": 11, "1.5 eV": 11, "2 eV": 14, "3 eV": 15, "5 eV": 7.4}, "colour_CIELAB": {"L*": 73, "a*": -1, "b*": -2, "C*": 2}, "sunlight_absorbed_by_an_opaque_piece_percent": 56, "daylight_through_a_10_nm_film_percent": 26, "width_of_hyperbolic_range_eV": 0.0, "absorption_of_a_small_sphere_in_water_um2_per_um3": {"400 to 700 nm": 12, "700 to 1350 nm": 4.0}, "mean_interband_ε2_from_800_to_2500_nm": 12}, "structure": {"cell": {"a": 4.414, "c": 4.745}, "sites": [["Y", "1a", 0, 0, 0], ["Mg", "2e", 0, 0.5, 0.5], ["Sn", "1c", 0.5, 0.5, 0], ["N", "1b", 0, 0, 0.5]], "relaxed_in": "r²SCAN", "starting_structure": "a calculated one from the Alexandria database"}, "ground_state": {"method": "r²SCAN", "program": "dft", "energy_above_hull_meV_per_atom": 46, "magnetic_order": "none"}, "notes_on_the_results": {"notes": ["In this method it is a semimetal, whose few free carriers depend on how the Fermi level is smeared. Their plasma energy comes out about 0.9 eV (1.1 across c and 0.4 along c), which is too rough to count as a value, and the plasmon gets none either.", "Up to 8 eV, the mean ε₂ of the transitions between bands has local peaks of 18 at 2.6 eV and 14 at 4.2 eV. It is already over 1 at 0.3 eV, the lowest energy that is looked at, so no onset is given.", "At 633 nm, depending on the polarisation, it reflects 42% across c and 46% along c, a contrast of 5 points by the unrounded values.", "Between 0.5 and 5 eV, a small sphere of it in water absorbs with its most prominent peak at 4.98 eV, where its cross-section for each volume is 86 μm² per μm³ and ε is −3.4 + 3.3i for the polarisation that absorbs most. The sphere's plasmon needs ε₁ near −3.5 and a small ε₂.", "From 2.98 eV to 3.54 eV, ε₁ is negative for one polarisation and positive for another, and that is the widest of several such stretches. But to count as hyperbolic it has to be larger in size than ε₂ in both, and no such range is 0.05 eV wide. Within that stretch it comes nearest at 3.20 eV, where ε is 2.4 + 10i across c and −2.8 + 16i along c.", "The remaining notes are on the crystal's structure and ground state.", "The ground state's bands, in r²SCAN, touch or overlap only slightly, and that functional can close a real gap."]}, "run_times": {"this_property": ["r²SCAN single point with independent-particle optics (5 atoms, 588 k-points, 294-point k-mesh for the optics, 59 bands, k·p interpolation between the k-points): 30 s on 4 vCPUs (AMD EPYC)."]}}